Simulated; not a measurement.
{"formula": "GdCuS2", "space_group": "P2_1/c", "property": "band gap and magnetic moments under pressure", "method": {"name": "r²SCAN, from cells of slightly less and more volume with the shape and atoms relaxed, at 0 K", "program": "dft", "known_error": "In our tests of r²SCAN on nine mostly stiff crystals without moments, the gap's dE/d ln V was on average 1.0 eV from the measured one and its dE/dP 7 meV per GPa, though a soft crystal's error per GPa can be many times that, and those tests say nothing of a magnet's slopes."}, "notes": ["The remaining notes are on the crystal's structure and ground state.", "The gap in r²SCAN is typically 20 to 30% too narrow, by our tests.", "r²SCAN can choose the wrong magnetic order, or give one to a crystal that really has none."], "caution": "Some of these results are doubtful; see the notes after them.", "structure": {"cell": {"a": 6.417, "b": 7.047, "c": 6.761, "beta": 97.59}, "sites": [["Gd", "4e", 0.1924, 0.0505, 0.3019], ["Cu", "4e", 0.4188, 0.6579, 0.4464], ["S", "4e", 0.0789, 0.7268, 0.4975], ["S", "4e", 0.412, 0.1153, 0.7209]], "relaxed_in": "r²SCAN", "starting_structure": "a measured one from the Crystallography Open Database"}, "values": {"gap_slope_with_pressure_meV_per_GPa": 4.8, "gap_slope_with_log_volume_eV": -0.4, "least_direct_gap_slope_with_log_volume_eV": -0.4, "log_moment_slope_with_log_volume": 0.01, "hydrostatic_bulk_modulus_GPa": 83.7}, "ground_state": {"method": "r²SCAN", "program": "dft", "energy_above_hull_meV_per_atom": 0, "band_gap_eV": 1.5, "magnetic_order": "antiferromagnetic", "kind_of_order_is_decided_in_this_method": false}, "notes_on_the_results": {"notes": ["With 2% less and more volume (steps of 0.02 in ln V), and the shape and atoms relaxed, in the same magnetic order, the pressure changes by +1.75 and −1.60 GPa, which is a bulk modulus of 83.7 GPa. Each 1% of volume changes a by 0.42%, b by 0.24% and c by 0.34%, and the angles too.", "The r²SCAN gap changes by +5 meV when squeezed and by −11 meV when stretched, so dE/d ln V is −0.40 eV and dE/dP is 4.8 meV per GPa. The two sides differ, so that slope is rough.", "The gap stays direct, so the least direct gap has nearly the same slope.", "The integral of the spin density's size, which is 1.78 μB per atom, changes by −0.03% when squeezed and by +0.03% when stretched, so d ln m/d ln V is 0.01.", "A slope of under 1 eV in the volume is within the method's error, so even its sign is unsure.", "The remaining notes are on the crystal's structure and ground state.", "Learned potentials relaxed some other structures of this formula and put them higher, and DFT didn't calculate them, so one may still be lower.", "The magnetic order is undecided, since the lowest states are too close to rank with confidence.", "The gap depends on the order: in r²SCAN and on the same k-points, another state, with a net moment of 3.5 μB per formula unit, has a gap that is 0.09 eV narrower."]}, "run_times": {"this_property": ["r²SCAN relaxation in a fixed cell, 9 runs (16 atoms, 126 k-points, spin-polarised): from 41 s (2 steps) to 1.8 min (5 steps) on 16 vCPUs (AMD EPYC), summing to 9.6 min.", "r²SCAN single point with band energies, 3 runs (16 atoms, 126 k-points, bands at 67 k-points, spin-polarised): 31 to 41 s each on 16 vCPUs (AMD EPYC), summing to 1.8 min.", "Together these used 3.0 vCPU-hours."]}}